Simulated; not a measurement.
{"formula": "C7H7ClCuNO2", "space_group": "P2_1/c", "property": "point defect", "of": {"defect": "H vacancy", "site_is_one_of": [["H", "4e", -0.0047, 0.2555, 0.8267], ["H", "4e", 0.0729, 0.5942, 0.1784], ["H", "4e", 0.136, 0.1186, 0.7426], ["H", "4e", 0.1776, 0.5492, 0.3015], ["H", "4e", 0.2685, 0.0401, 0.2618], ["H", "4e", 0.4242, 0.23, -0.0063], ["H", "4e", 0.4261, 0.5548, 0.0521]]}, "method": {"name": "r²SCAN+rVV10 supercell at one k-point, searched from several starting structures in PBEsol, corrected for its size, and set against HSE06's band edges", "program": "VASP 6.6.1, with our DFT code for the band edges and the permittivity, and pydefect 0.10.1 for the correction"}, "notes": ["The remaining notes are on the crystal's structure and ground state.", "r²SCAN binds monovalent Cu in halides too weakly against divalent Cu and the metal, by 0.3 to 0.5 eV for each Cu atom in our tests against measurement. So it makes the real CuCl, CuBr and CuI unstable, and halides with less Cu too stable.", "r²SCAN+rVV10 puts Cu's and Ag's filled d levels too high, so such a compound's gap is typically 0.6 to 1.1 eV too narrow, and can close."], "caution": "Some of these results are doubtful; see the notes after them.", "structure": {"cell": {"a": 3.655, "b": 15.549, "c": 13.325, "beta": 97}, "sites": [["N", "4e", 0.2457, 0.1623, 0.1113], ["H", "4e", -0.0047, 0.2555, 0.8267], ["H", "4e", 0.0729, 0.5942, 0.1784], ["H", "4e", 0.136, 0.1186, 0.7426], ["H", "4e", 0.1776, 0.5492, 0.3015], ["H", "4e", 0.2685, 0.0401, 0.2618], ["H", "4e", 0.4242, 0.23, -0.0063], ["H", "4e", 0.4261, 0.5548, 0.0521], ["Cu", "4e", 0.2536, 0.0551, 0.0321], ["C", "4e", 0.0309, 0.0831, 0.2498], ["C", "4e", 0.0912, 0.2439, 0.2529], ["C", "4e", 0.1279, 0.1657, 0.2039], ["C", "4e", 0.1674, 0.18, 0.7063], ["C", "4e", 0.2884, 0.184, 0.6111], ["C", "4e", 0.3262, 0.236, 0.067], ["C", "4e", 0.3755, 0.1041, 0.5601], ["O", "4e", 0.3166, 0.0332, 0.5964], ["O", "4e", 0.4813, 0.6139, 0.025], ["Cl", "4e", 0.3083, 0.5826, 0.5888]], "relaxed_in": "r²SCAN+rVV10", "starting_structure": "a measured one from the Crystallography Open Database"}, "values": {"stable_charges": null, "transition_levels": null, "formation_energy_with_fermi_level_at_valence_band_top_eV": null, "formation_energy_with_fermi_level_in_mid_gap_eV": null}, "ground_state": {"method": "r²SCAN+rVV10", "program": "our DFT code", "energy_above_hull_meV_per_atom": 188, "magnetic_order": "none"}, "notes_on_the_results": {"notes": ["Charges from +3 to −1 were calculated, in a supercell of 228 atoms whose images lie 11.0 Å apart. There, at one mean-value k-point, away from Γ, VASP relaxed seven defect structures with PBEsol, and then, with r²SCAN+rVV10, the best at each charge that the defect held. A relaxation stops, often at its first step in the second functional, once it is predicted to gain under 4 meV more in the first or 8 meV in the second, and that gain is counted. One that runs out of steps may have up to 50 meV left. The size correction (after Kumagai and Oba) uses a static permittivity taken as 3.8 to 7.9 by axis. In our DFT code's perturbation theory with r²SCAN a polar vibration is too near zero in frequency to fix the permittivity, and that vibration is taken as real and very soft. Of the seven sites that H has, only three were calculated.", "The band edges are HSE06's, by our DFT code, 2.6 eV apart. Aligned by the mean electrostatic potential, HSE06's valence-band top lies 0.97 eV below r²SCAN+rVV10's, and its conduction-band bottom 0.37 eV above r²SCAN+rVV10's, whose gap is 1.22 eV with the supercell's settings. Unless it is said below, a deep level stays put while those edges move, so its depth changes by that edge's shift.", "The defect's levels aren't settled, since at a charge of +3 and +1 a run didn't finish or didn't settle.", "The study goes on without counting those runs of the defect, so none of the numbers below is settled. That leaves no calculated state at a charge of +3 and +1, though one there may be stable. It may lie far lower, so any formation energy below may be far too high, and any charge beyond those that were calculated is a guess. As the Fermi level rises through the gap, the defect's charge goes from 0 to −1. (0/−1) lies 2.21 eV above the valence-band top and 0.35 eV below the conduction-band bottom.", "At a charge of 0, with one unpaired electron and 70% of the atoms' spin on one Cu and one C, its nearest C (at first 1.08 Å away) moves about 0.1 Å outwards. At a charge of −1, its nearest C (at first 1.08 Å away) moves about 0.15 Å inwards.", "Formation energy, not settled: 1.75 eV with the Fermi level in mid-gap (1.75 eV at the valence-band top and 1.40 eV at the conduction-band bottom), with a chemical potential, counted from the element at 0 K, of −0.56 eV for H, in equilibrium with elemental C, elemental Cu, solid CO₂ from the Materials Project, solid H₂O from the Materials Project, solid NH₄Cl from the Materials Project and solid Cu₃Cl₄ from OQMD. By these energies the crystal can't form from Cl₂, H₂, N₂ and O₂ at 1000 K and 1 bar (−1.20 eV for Cl, −0.71 eV for H, −1.03 eV for N and −1.10 eV for O), so, of the growths that its competing phases allow, the one that needs the least of those gases is taken, whether or not it is the best. These energies put the crystal 188 meV per atom above its competing phases of other formulas, so it is taken as level with them, which narrows the chemical potentials' range or fixes them.", "At a charge of −1 the defect can capture a hole from the valence-band top, which frees 2.21 eV. Its luminescence isn't settled, since its levels aren't, so these numbers are only for information. The atoms then move, by 8.1 amu^½ Å in mass-weighted distance, and give 0.77 eV to phonons, so the emission peaks at 1.44 eV. Of that relaxation, 0.20 eV is the correction for the cell's size, mostly for the ions' polarisation beyond it. The motion and its forces are only those within the cell. By the forces that set off that motion, the phonons' mean energy is 83 meV, and so the Huang–Rhys factor is 9.2. That makes the band 0.60 eV wide at half its height in the cold, and 0.62 eV at 300 K. The two states' parabolas cross 0.67 eV up, which is the classical barrier to capture without light. Any error in HSE06's gap passes into these energies.", "At a charge of +3 and +1 at least one starting structure didn't settle, or rearranged the whole cell, and is left out. It didn't settle on every site, so a lower one may have been missed.", "The remaining notes are on the crystal's structure and ground state.", "Its volume ends 6% smaller than in the measured structure from which it began. The calculation leaves out thermal and zero-point expansion."], "on_the_method": {"known_error": "This sort of defect wasn't checked systematically, but donors' levels deeper than 0.1 eV were 0.4 eV from measured ones on average, and anion vacancies' 0.6 eV; formation energies were 0.5 eV off for Schottky and Frenkel pairs, nearly all in halides, and a like calculation of neutral oxygen vacancies was 0.8 eV off."}}, "run_times": {"this_property": ["Our DFT code, r²SCAN single point, 2 runs (76 atoms): 10 s (16 k-points) and 20 s (60 k-points) on 16 vCPUs (AMD EPYC).", "Our DFT code, r²SCAN single point with band energies, 4 runs (76 atoms): from 14 s (16 k-points, bands at 29 k-points) to 42 s (16 k-points, bands at 81 k-points) on 16 vCPUs, summing to 93 s.", "Our DFT code, HSE06 single point with band energies (76 atoms, 12 k-points, bands at 2 k-points): 2.6 min on 32 vCPUs (AMD EPYC).", "Our DFT code, r²SCAN DFPT Γ-point phonons, permittivity and Born charges with their ground state (76 atoms, 40 k-points, further k-points of its own for the field's response): 11 min on 16 vCPUs (Intel Xeon).", "pydefect, finite-size charge corrections, 3 runs: 3 to 5 s each on 4 vCPUs (AMD EPYC), summing to 13 s.", "Its runs, timed or not, include those on the perfect crystal, and any on an element, but not those behind its hull of competing phases."]}}